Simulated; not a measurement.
{"formula": "NiTiVS4", "space_group": "Imma", "property": "surface energy and work function", "of": {"face": "(1 1 0)", "terminations": ["Ni, with TiVS4 at 1.24 Å beneath it as cut", "TiVS4, with Ni at 1.24 Å beneath it as cut"]}, "method": {"name": "r²SCAN on a slab", "program": "dft", "known_error": "In our r²SCAN tests on four faces of Fe and Ni, work functions were 0.25 to 1.0 eV too low, and Fe's mean surface energy matched measurement; other magnets' are untested."}, "notes": ["The slab was started in the crystal's magnetic order, and no other was tried at the face.", "The surface stress is rough: in our test on one face of a metal, it went from 0.8 to 1.9 N/m with the mesh and the thickness.", "The moments are sizes, for each element's outermost atoms, however deep those lie. Each is within a sphere whose radius is about 0.4 of its atom's shortest bond, so a change in that bond at the face changes the value by that alone.", "The cut breaks 4.2 Ni–S (2.19 to 2.20 Å), 4.2 Ti–S (2.44 Å) and 4.2 V–S (2.41 Å) bonds per nm², for the two new faces together.", "The slab's two sides differ, so its energy and stress are their means, and any pair of numbers is in the order of the terminations.", "The slab is bare and stoichiometric. A learned potential (PET-OMat) chose its cut and starting positions, from which r²SCAN relaxed it, with its middle held. A reconstruction may have been missed, and no other thickness was tried.", "The remaining notes are on the crystal's structure and ground state.", "Without a U, r²SCAN can turn an insulating sulfide or selenide with moments into a metal, as r²SCAN did GaV₄S₈ in our tests, though most such metals had no gap in HSE06 either.", "r²SCAN can give a metal moments that are too large, or that the real one lacks, and can choose the wrong order."], "caution": "Some of these results are doubtful; see the notes after them.", "values": {"mean_surface_energy_J_per_m2": 0.53, "work_function_eV": [5.16, 5.38], "mean_tensile_surface_stress_averaged_over_directions_N_per_m": -0.2, "outer_atoms_move_out_from_slab_middle_A": [{"Ni": -2.09}, {"S": {"least": -0.06, "greatest": 0.18}, "Ti": -0.37, "V": -0.36}], "moment_within_spheres_of_topmost_atoms_μB": [{"Ni": 0.54, "V": 1.47}, {"Ni": 1.22, "V": 1.3}], "their_moment_within_spheres_in_the_crystal_μB": [{"Ni": 0.89, "V": 1.64}, {"Ni": 0.89, "V": 1.64}]}, "structure": {"cell": {"a": 6.95, "b": 7.103, "c": 9.694}, "sites": [["Ni", "4e", 0, 0.25, 0.632], ["Ti", "4a", 0, 0, 0], ["V", "4c", 0.25, 0.25, 0.25], ["S", "8h", 0, 0.0139, 0.2516], ["S", "8i", 0.2411, 0.25, -0.0006]], "relaxed_in": "r²SCAN", "starting_structure": "a calculated one from the Alexandria database", "slab": {"atoms": 42, "thickness_A": 14.9, "surface_cell": {"a": 6.94, "b": 6.94, "gamma": 88.6}}}, "ground_state": {"method": "r²SCAN", "program": "dft", "energy_above_hull_meV_per_atom": 11, "magnetic_order": "ferrimagnetic"}, "notes_on_the_results": {"notes": ["Relaxing forms new Ni–S bonds of 2.29 Å in place of severed ones.", "It moves Ni atoms by up to 2.1 Å, so the values are of a face that has rearranged, and may no longer end as it was cut."]}, "run_times": {"this_property": ["The learned potential PET-OMat, first guess at the structure, which DFT may not use (14 atoms): 12 s on 4 vCPUs (AMD EPYC).", "The learned potential PET-OMat, screening and relaxations of candidate slabs, 3 runs (at most 96 atoms): from 81 s (1 face) to 5.0 min (12 faces) on 16 vCPUs, summing to 7.8 min.", "r²SCAN relaxation in a fixed cell, 3 runs (spin-polarised, cell with vacuum): from 2.8 min (42 atoms, 36 k-points, 6 steps) to 8.8 min (42 atoms, 36 k-points, 8 steps) on 16 vCPUs (Intel Xeon), summing to 16 min.", "r²SCAN single point, 6 runs (spin-polarised): from 73 s (14 atoms, 896 k-points) to 7.1 min (56 atoms, 40 k-points, cell with vacuum) on 16 vCPUs (Intel Xeon), summing to 24 min.", "Together these used 13 vCPU-hours.", "These runs were for 3 cuts of its faces together."]}}